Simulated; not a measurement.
{"material": "amorphous W₅₉Mo₃₃Ta₈", "family": "amorphous metals", "design": {"base": "W", "second": "Ta", "second_percent": 8, "third": "Mo", "third_percent": 33, "fourth": null, "fourth_percent": 0}, "nominal_atomic_percent": {"Mo": 33.0, "Ta": 8.0, "W": 59.0}, "method": "One cell of this glass, which learned potentials quenched from the melt and DFT then relaxed. One cell's values scatter about the glass's. So fast a quench leaves more disorder than a real glass has, and the composition may really crystallise or unmix. VASP then calculated the cells in r²SCAN at one k-point, without spin. A cell counts as relaxed if no force is over 0.15 eV/Å. For the moduli, our DFT code relaxed the atoms of this cell further, to a tolerance of 0.01 eV/Å, in r²SCAN at one k-point, at VASP's volume and with spin treated as in VASP. No atom moved by more than 0.02 Å. Our DFT code then relaxed the atoms again under each of six strains, at ±1%. A cell gives no moduli if an atom then moves by over 0.15 Å. One k-point is coarse for a metal, so a finer mesh could move the moduli either way. The moduli are Voigt's averages, an upper bound. Neighbours are counted within the mean of their solid-angle shells, and their means are over the atoms. The mean bond length averages each kind of bond's median. The formation energy is from the elements' crystals and molecules, whose runs had their own cutoff and k-meshes, with no correction.", "check_against_measurements": {"summary": "Against measurements on amorphous metals, this method's mean error, and its root-mean-square error in a change, were: density 3% high and 9% (31 cases); Young's modulus 9% low and 17% (58 cases, and 2 with no value). Over amorphous materials of all sorts, they were 1% high and 2% for 50 bond lengths, and 1% high and 13% for 53 coordination numbers. No formation energy or thermal conductivity was compared. Magnetisations were compared almost only for alloys rich in Fe, Co and Ni. The spins start parallel, so a dilute alloy can keep a moment here and really be no ferromagnet, as Co₄₅Y₅₅ did, with 0.12 T. Moduli for which DFT relaxed the atoms under strain, as here, weren't compared with measurements. In those that were, a learned potential proposed how the atoms shift, which relaxes them less fully, and so gives stiffer values. So this record's method is probably further below measured moduli, on average, than that comparison shows.", "properties": {"density": {"bar": "missed, with an error in a change of 9%, against a bar of 5.5% and 80% for predicting no change", "least_change_taken_as_resolved": "10%"}, "Young's modulus": {"bar": "unchecked", "least_change_taken_as_resolved": "22%"}}}, "atoms_in_the_cell": {"Mo": 33, "Ta": 8, "W": 59}, "density_g_per_cm3": 15.511, "youngs_modulus_gpa": 148.278, "mean_coordination": 12.86, "mean_bond_length_angstrom": 2.893, "formation_energy_ev_per_atom": 0.38, "bulk_modulus_gpa": 256.656, "shear_modulus_gpa": 52.817, "failures": [], "structure_from_the_learned_potential": {"cubic_cell_side_angstrom": 11.827, "positions_angstrom": {"Mo": [[9.603, 2.228, 3.698], [6.131, 1.926, 11.095], [3.516, 3.269, 4.984], [0.127, 6.223, 6.637], [2.393, 0.964, 7.073], [11.103, 6.672, 4.084], [10.918, 7.461, 1.596], [8.834, 1.905, 10.879], [7.869, 4.119, 4.33], [5.001, 3.434, 1.05], [5.699, 2.638, 3.568], [10.974, 4.0, 7.654], [6.574, 10.522, 6.658], [7.711, 11.626, 0.172], [8.634, 9.015, 8.57], [8.064, 0.253, 2.81], [4.221, 9.873, 2.489], [1.224, 3.557, 11.787], [10.759, 5.741, 11.615], [3.824, 6.394, 9.546], [1.471, 2.404, 9.194], [10.251, 8.368, 10.963], [5.0, 10.913, 11.073], [2.644, 3.242, 2.345], [5.889, 8.595, 9.102], [8.526, 10.071, 4.494], [1.773, 10.365, 3.306], [3.214, 5.852, 0.562], [6.04, 4.035, 9.628], [4.324, 8.333, 0.071], [8.05, 6.567, 9.869], [8.938, 2.756, 6.394], [8.836, 5.773, 6.335]], "Ta": [[5.948, 6.093, 4.961], [4.418, 1.543, 9.138], [10.578, 6.547, 8.892], [8.454, 4.165, 8.669], [4.328, 8.303, 6.992], [9.303, 11.315, 6.964], [7.387, 9.007, 11.153], [9.987, 1.554, 8.669]], "W": [[1.079, 0.981, 1.738], [5.838, 6.196, 11.299], [0.093, 11.752, 8.3], [10.828, 3.68, 10.172], [3.286, 9.101, 9.773], [10.644, 3.122, 0.943], [1.612, 7.521, 8.418], [5.945, 8.85, 4.51], [1.684, 5.55, 4.384], [7.844, 2.555, 1.512], [0.085, 0.934, 11.034], [5.852, 11.432, 4.035], [10.119, 0.559, 1.135], [6.218, 3.744, 6.471], [8.148, 4.464, 11.604], [3.81, 3.725, 7.785], [1.405, 7.538, 11.358], [6.019, 6.002, 7.938], [0.057, 10.103, 1.041], [3.51, 7.812, 4.352], [0.645, 9.833, 10.236], [5.449, 7.378, 2.22], [7.384, 7.957, 6.576], [2.01, 10.042, 7.619], [9.335, 9.747, 1.514], [6.943, 1.686, 7.969], [8.294, 7.034, 0.914], [11.2, 9.146, 8.052], [8.429, 7.402, 3.598], [1.751, 1.105, 4.551], [1.376, 3.586, 6.388], [3.624, 3.883, 10.625], [2.474, 11.707, 9.742], [4.777, 1.164, 6.07], [3.513, 10.588, 5.353], [10.001, 8.376, 5.945], [1.377, 5.003, 9.067], [2.543, 10.591, 0.49], [7.434, 1.154, 5.278], [10.73, 4.339, 5.024], [10.922, 11.76, 3.548], [9.836, 10.882, 10.283], [0.271, 10.81, 5.722], [4.589, 10.956, 8.101], [3.968, 5.346, 3.055], [0.795, 5.364, 1.901], [0.241, 2.953, 3.294], [3.177, 1.437, 11.774], [5.599, 0.537, 1.429], [7.183, 11.339, 9.389], [6.771, 9.659, 1.942], [3.626, 0.785, 2.923], [6.724, 5.107, 2.206], [3.126, 5.876, 6.582], [1.984, 7.869, 2.185], [11.382, 1.588, 6.054], [9.564, 5.027, 2.405], [11.132, 9.14, 3.58], [1.249, 8.335, 5.567]]}}, "structure_relaxed_by_dft": {"cubic_cell_side_angstrom": 11.829, "positions_angstrom": {"Mo": [[9.486, 2.182, 3.674], [6.072, 1.947, 11.176], [3.516, 3.261, 4.971], [0.149, 6.19, 6.614], [2.35, 0.978, 7.078], [11.077, 6.67, 4.04], [10.955, 7.455, 1.547], [8.708, 2.001, 10.847], [7.819, 4.142, 4.303], [4.912, 3.366, 1.168], [5.738, 2.582, 3.571], [11.012, 3.99, 7.624], [6.623, 10.568, 6.758], [7.691, 11.623, 0.146], [8.666, 9.032, 8.572], [8.035, 0.194, 2.786], [4.23, 9.861, 2.502], [1.313, 3.574, 11.799], [10.753, 5.722, 11.597], [3.846, 6.382, 9.571], [1.634, 2.421, 9.312], [10.246, 8.407, 10.975], [5.032, 10.912, 11.029], [2.556, 3.241, 2.389], [5.893, 8.613, 9.074], [8.523, 10.068, 4.468], [1.762, 10.337, 3.29], [3.225, 5.865, 0.592], [6.096, 4.035, 9.644], [4.401, 8.312, 0.053], [8.08, 6.642, 9.855], [8.9, 2.794, 6.412], [8.793, 5.81, 6.301]], "Ta": [[5.942, 6.128, 4.985], [4.422, 1.537, 9.138], [10.716, 6.62, 8.933], [8.507, 4.311, 8.656], [4.347, 8.306, 6.97], [9.293, 11.3, 6.927], [7.407, 9.015, 11.147], [9.882, 1.594, 8.671]], "W": [[1.084, 0.912, 1.694], [5.857, 6.133, 11.353], [0.094, 0.028, 8.3], [10.887, 3.68, 10.146], [3.279, 9.071, 9.75], [10.677, 3.111, 0.888], [1.649, 7.499, 8.347], [5.917, 8.85, 4.537], [1.616, 5.539, 4.426], [7.829, 2.554, 1.482], [0.011, 1.058, 10.993], [5.84, 11.394, 4.13], [10.106, 0.556, 1.113], [6.213, 3.777, 6.49], [8.239, 4.54, 11.601], [3.811, 3.721, 7.793], [1.42, 7.566, 11.329], [5.993, 6.019, 7.971], [0.109, 10.112, 1.063], [3.471, 7.822, 4.381], [0.65, 9.865, 10.231], [5.423, 7.36, 2.256], [7.363, 8.02, 6.596], [1.969, 10.05, 7.633], [9.375, 9.752, 1.479], [6.924, 1.728, 8.01], [8.292, 7.033, 0.933], [11.184, 9.22, 8.06], [8.398, 7.306, 3.653], [1.708, 1.078, 4.52], [1.348, 3.531, 6.309], [3.697, 3.884, 10.687], [2.482, 11.695, 9.797], [4.753, 1.169, 6.101], [3.462, 10.608, 5.363], [9.985, 8.37, 5.97], [1.5, 4.993, 8.954], [2.646, 10.51, 0.5], [7.385, 1.174, 5.301], [10.643, 4.338, 4.966], [10.896, 11.727, 3.532], [9.855, 10.923, 10.293], [0.276, 10.835, 5.723], [4.555, 10.957, 8.1], [3.917, 5.367, 3.094], [0.722, 5.326, 1.924], [0.102, 2.85, 3.249], [3.223, 1.395, 0.003], [5.567, 0.46, 1.451], [7.182, 11.363, 9.405], [6.813, 9.599, 1.993], [3.61, 0.729, 2.943], [6.659, 5.091, 2.154], [3.188, 5.85, 6.539], [2.068, 7.805, 2.143], [11.26, 1.57, 5.936], [9.543, 5.021, 2.35], [11.128, 9.156, 3.604], [1.168, 8.33, 5.555]]}}, "run_times": ["tight r²SCAN relaxation in our DFT code, 5 runs (100 atoms): 30 to 196 s each on 16 vCPUs (AMD EPYC).", "r²SCAN relaxations in our DFT code at a strain of each sign, 15 runs (100 atoms): 72 to 182 s each on 16 vCPUs (AMD EPYC, Intel Xeon)."]}